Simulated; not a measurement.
{"formula": "MgTi5N6", "space_group": "C2/m", "property": "relaxed structure and formation energy", "method": {"name": "r²SCAN", "program": "dft", "known_error": "On compounds other than oxides and halides in our tests, it missed measured formation enthalpies by 0.06 eV per atom and volumes by 1.6% on average. Its competing phases and elements may have used one too. Put on one zero, their energies agreed within 0.13 meV per atom in nine of ten, but about one magnetic run in fifty ended in another state."}, "notes": ["A learned potential took the relaxation's first steps, and DFT finished it. No distortion of lower symmetry was looked for, except any that an order of spins or orbitals brings, so the crystal may be unstable against one.", "The hull is built from a list of measured and predicted phases of these elements, in the same method. Most of those were relaxed by a learned potential and then loosely by DFT, which in a few left the potential's cell as it was.", "In our tests the cohesive energies of 22 transition metals missed by 0.4 eV per atom on average, and a compound carries its elements' errors in proportion.", "The states at the Fermi level are averaged over about 0.1 eV.", "A label such as Ti1 counts that element's sites, in the structure's order.", "The formation energy is relative to hcp Mg, ω-Ti (lower in r²SCAN than its usual form) and N₂ molecules.", "Our list of phases has no other structure of this formula, so none was compared."], "values": {"formation_energy_eV_per_atom": -1.835, "energy_above_hull_meV_per_atom": 0, "cohesive_energy_eV_per_atom": 6.32, "band_gap_eV": 0.0, "states_at_fermi_level_per_eV_per_atom": 0.34, "unenhanced_sommerfeld_coefficient_mJ_per_K2_per_mol_of_atoms": 0.79, "density_g_per_cm3": 5.07, "volume_Å3_per_atom": 9.49, "magnetic_order": "none", "dimensions_of_bonding": 3, "is_polar": false, "nearest_neighbours_Å": {"Ti–N": 2.1, "Mg–N": 2.12}, "neighbours": {"Mg": "6 N (2 at 2.12 and 4 at 2.14 Å) [MgN₆ octahedron]", "Ti1": "6 N (4 at 2.11 and 2 at 2.12 Å), 10 Ti (4 at 2.98, 4 at 2.99 and 2 at 3.02 Å) and 2 Mg at 2.99 Å [TiN₆ octahedron]", "Ti2": "6 N (2 at 2.10 and 4 at 2.13 Å), 9 Ti at 2.97 to 3.02 Å and 3 Mg (2 at 2.99 and 1 at 3.00 Å) [TiN₆ octahedron]", "Ti3": "6 N (2 at 2.10, 2 at 2.11 and 2 at 2.12 Å), 10 Ti at 2.93 to 3.03 Å and 2 Mg at 2.98 Å [TiN₆ octahedron]", "N1": "5 Ti (4 at 2.10 and 1 at 2.12 Å) and 1 Mg at 2.12 Å", "N2": "5 Ti (2 at 2.11, 1 at 2.12 and 2 at 2.13 Å) and 1 Mg at 2.14 Å"}, "lowest_mixture_of_other_formulas": [{"formula": "MgTi3N4", "space_group": "Cmmm", "share_of_atoms": 0.667, "formation_energy_eV_per_atom": -1.769, "structure_is_from": "Alexandria"}, {"formula": "TiN", "space_group": "Fm-3m", "share_of_atoms": 0.333, "formation_energy_eV_per_atom": -1.943, "structure_is_from": "the Materials Project"}], "energy_above_that_mixture_meV_per_atom": -8}, "structure": {"cell": {"a": 5.19, "b": 8.975, "c": 5.194, "beta": 109.62}, "sites": [["Mg", "2a", 0, 0, 0], ["Ti", "2d", 0, 0.5, 0.5], ["Ti", "4g", 0, 0.3345, 0], ["Ti", "4h", 0, 0.1631, 0.5], ["N", "4i", 0.2512, 0, 0.7516], ["N", "8j", 0.2479, 0.3323, 0.7457]], "relaxed_in": "r²SCAN", "before_relaxation": {"source": "a calculated one from the Alexandria database", "space_group": "C2/m", "cell": {"a": 5.213, "b": 9.016, "c": 5.224, "beta": 109.54}, "sites": [["Mg", "2a", 0, 0, 0], ["Ti", "2d", 0, 0.5, 0.5], ["Ti", "4g", 0, 0.3341, 0], ["Ti", "4h", 0, 0.1635, 0.5], ["N", "4i", 0.2512, 0, 0.7519], ["N", "8j", 0.248, 0.3323, 0.7458]]}}, "notes_on_the_results": {"notes": ["The relaxed crystal is itself among the listed phases, one from Alexandria.", "No lower state came from starting with parallel spins."]}, "run_times": {"relaxation_and_ground_state": ["The learned potential PET-MAD, first guess at the structure, which DFT may not use (12 atoms): 10 s on 4 vCPUs (Intel Xeon).", "r²SCAN single point, 2 runs (12 atoms): 9 s (288 k-points, light settings) and 12 s (84 k-points, spin-polarised) on 4 vCPUs (AMD EPYC).", "r²SCAN single point, 3 runs (12 atoms): from 6 s (288 k-points, spin-polarised, light settings) to 11 s (768 k-points) on 16 vCPUs (AMD EPYC), summing to 24 s.", "r²SCAN relaxation, 2 runs (12 atoms): 10 s (7×7×7 k-mesh, 6 steps) and 10 s (768 k-points, 4 steps) on 16 vCPUs (AMD EPYC).", "r²SCAN single point with band energies (12 atoms, 448 k-points, bands at 583 k-points): 15 s on 16 vCPUs (AMD EPYC).", "Together these used 18 vCPU-minutes."]}}